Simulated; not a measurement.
{"formula": "La2Pd2O5", "space_group": "P4_2/m", "property": "point defect", "of": {"defect": "interstitial H"}, "method": {"name": "HSE06 supercell at one k-point, with the atoms held where r²SCAN left them after a search in PBEsol, and corrected for its size", "program": "VASP 6.6.1, with our DFT code for the band gap and the permittivities, and pydefect 0.10.1 for the correction", "known_error": "Hydrogen's levels were 0.09 eV from measured ones on average in eight semiconductors."}, "notes": ["Charges from +1 to −1 were calculated, in a supercell of 72 atoms whose images lie 11.0 Å apart. There, at one mean-value k-point, away from Γ, VASP relaxed 15 defect structures with PBEsol, and then, with r²SCAN, the best at each charge that the defect held. A relaxation stops, often at its first step in the second functional, once it is predicted to gain under 4 meV more in the first or 8 meV in the second, and that gain is counted. One that runs out of steps may have up to 50 meV left. The size correction (after Kumagai and Oba) uses a static permittivity of 17.4 to 18.0 by axis.", "Each charge's spin was chosen at a k-point that splits degenerate levels, and in PBEsol unless another came close there, so a higher one may be the true one. Only its likeliest places were calculated, so a lower one may have been missed. Only the nearest neighbours are listed, so longer bonds may be left out.", "The remaining notes are on the crystal's structure and ground state.", "In our tests on compounds of Rh, Ir, Pd, Pt or Au with oxygen or a halogen, the gap in r²SCAN was typically 30 to 50% narrower than HSE06's, which may itself be too wide."], "caution": "Some of these results are doubtful; see the notes after them.", "structure": {"cell": {"a": 6.711, "c": 5.625}, "sites": [["La", "4j", 0.1078, 0.2632, 0], ["Pd", "4j", 0.4052, 0.6898, 0], ["O", "2e", 0, 0, 0.25], ["O", "8k", 0.2018, 0.5944, 0.2423]], "relaxed_in": "r²SCAN", "starting_structure": "a measured one from the Crystallography Open Database"}, "values": {"host_band_gap_eV": 2.87, "stable_charges": [1, 0, -1], "transition_levels": [{"charges": "+1/0", "above_valence_band_eV": 2.35, "below_conduction_band_eV": 0.52}, {"charges": "0/-1", "above_valence_band_eV": 2.42, "below_conduction_band_eV": 0.46}]}, "ground_state": {"method": "r²SCAN", "program": "our DFT code", "energy_above_hull_meV_per_atom": 0, "magnetic_order": "none"}, "notes_on_the_results": {"notes": ["VASP then ran HSE06 on four of the defect's structures and on the perfect cell, with the atoms held. Those are the states that were stable in r²SCAN or might become so, and the hybrid hasn't tested any other charge. The valence-band top is the perfect cell's highest level, moved by r²SCAN's step from its k-point to the true top, and the gap of 2.9 eV is HSE06's by our DFT code.", "As the Fermi level rises through the gap, the defect's charge goes from +1 to 0, then −1. (+1/0) lies 2.35 eV above the valence-band top and 0.52 eV below the conduction-band bottom. (0/−1) lies 2.42 eV above the valence-band top and 0.46 eV below the conduction-band bottom.", "Counting from the valence-band top, the study from r²SCAN's energies, in the same gap, has (+1/−1) at 2.31 eV.", "At a charge of +1, it has 1 O at 0.98 Å. At a charge of 0, with one unpaired electron and 67% of the atoms' spin on one Pd, it has 1 O at 0.99 Å. At a charge of −1, with two unpaired electrons and 60% of the atoms' spin on one Pd, it has 1 Pd at 1.69 Å.", "The charge 0 is stable by only 0.03 eV, which is within this method's error, so it may not be stable at all. In such a compound of Pd, HSE06's gap may be too wide as well as too narrow, and the levels' depths err with it."]}, "run_times": {"this_property": ["Our DFT code, r²SCAN single point (18 atoms, 36 k-points): 9 s on 4 vCPUs (AMD EPYC).", "Our DFT code, HSE06 single point with band energies (18 atoms, 54 k-points, bands at 2 k-points): 1.9 min on 16 vCPUs (AMD EPYC).", "Our DFT code, r²SCAN single point with band energies (18 atoms, 90 k-points, bands at 4 k-points): 11 s on 4 vCPUs (AMD EPYC).", "Our DFT code, r²SCAN DFPT Γ-point phonons, permittivity and Born charges with their ground state (18 atoms, 54 k-points, further k-points of its own for the field's response): 55 s on 16 vCPUs (AMD EPYC).", "pydefect, finite-size charge corrections, 20 runs: 1 to 3 s each on 4 vCPUs, summing to 44 s.", "Its runs, timed or not, include those on the perfect crystal, and the semilocal search for the defect's structures."]}}